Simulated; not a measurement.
{"formula": "Y4RuAl", "space_group": "C2/c", "property": "plasma frequency and Fermi velocity", "method": {"name": "r²SCAN", "program": "The DFT code and BoltzTraP2 26.3.1", "known_error": "In our tests on 28 metals, its plasma frequencies missed the measured ones by 13% in the median and were mostly too high, most of all in the magnets Fe and FeSn, at 1.7 and 2.6 times the measured."}, "notes": ["BoltzTraP2 interpolated the bands from 1436 irreducible k-points. The sums over the Fermi surface are at 300 K, without spin–orbit coupling. The plasma frequency is Drude's, unscreened. All electrons are taken to have one mean free path λ, which isn't calculated. Correlations that make electrons heavier are left out.", "These are the figures of the magnetic order that is given, and can change much with that order."], "caution": "The crystal's structure or ground state is in some doubt; see the notes after the results.", "structure": {"cell": {"a": 8.908, "b": 13.271, "c": 6.167, "beta": 117.23}, "sites": [["Y", "8f", 0.1157, 0.174, 0.0774], ["Y", "8f", 0.2155, 0.4318, 0.3228], ["Ru", "4e", 0, 0.0007, 0.25], ["Al", "4e", 0, 0.6294, 0.25]], "relaxed_in": "r²SCAN", "starting_structure": "a calculated one from the Alexandria database"}, "values": {"plasma_frequency_eV": 2.13, "rms_fermi_velocity_1e5_m_per_s": 2.3, "resistivity_times_mean_free_path_1e-16_ohm_m2": 26.8, "lowest_plasma_frequency_eV": 1.66, "highest_plasma_frequency_eV": 2.35, "resistivity_times_mean_free_path_along_best_axis_1e-16_ohm_m2": 21.8, "resistivity_times_mean_free_path_along_worst_axis_1e-16_ohm_m2": 43.2, "spin_polarisation_of_current_percent": 3}, "ground_state": {"method": "r²SCAN", "program": "dft", "energy_above_hull_meV_per_atom": 60, "magnetic_order": "ferromagnetic", "kind_of_order_is_decided_in_this_method": false}, "notes_on_the_results": {"notes": ["The plasma frequency is 2.35 eV along b, 2.30 at 7° from [10−1] and 1.66 at 16° from [101], with a root mean square of 2.13.", "The resistivity times λ is 21.8 × 10⁻¹⁶ Ω m² along b, 23.3 at 9° from [10−1] and 43.2 at 14° from [101], with a harmonic mean of 26.8.", "The mean plasma frequency is 1.52 eV for the majority spin and 1.48 eV for the minority spin, which add in squares. In these sums the two spins have 0.42 and 0.46 states per eV and atom, with root-mean-square velocities of 2.38 and 2.23 × 10⁵ m/s. With one relaxation time, the current's spin polarisation is 3%, in favour of the majority spin.", "The remaining notes are on the crystal's structure and ground state.", "The magnetic order is undecided, since a rougher run with opposed spins, which are slight within the atomic spheres, ended near or below parallel spins and wasn't followed up. DFT often gives a metal weak moments that the real one lacks, so this one's may not be real."]}, "run_times": {"this_property": ["r²SCAN single point with band energies, 8 runs (12 atoms, 288 k-points, spin-polarised): from 2.2 min (bands at 74 k-points) to 4.0 min (bands at 718 k-points) on 16 vCPUs (Intel Xeon), summing to 24 min.", "BoltzTraP2, band interpolation and Boltzmann transport, 4 runs (12 atoms): from 4 s (16 bands, 74 irreducible k-points) to 12 s (17 bands, 1,436 irreducible k-points) on 4 vCPUs (Intel Xeon), summing to 26 s.", "Together these used 6.5 vCPU-hours."]}}